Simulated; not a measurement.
{"formula": "In5Bi", "space_group": "R32", "property": "surface energy and work function", "of": {"face": "(0 0 0 1)", "terminations": ["half a plane of In, with Bi at 0.22 Å beneath it as cut", "half a plane of In, with 3 In at 2.64 Å beneath it as cut"]}, "method": {"name": "r²SCAN on a slab", "program": "dft", "known_error": "In our r²SCAN tests, work functions were 0.2 eV too low on average and up to 0.7 (37 faces of 16 crystals), and five elements' mean surface energies within 21% of measurement; compounds' are untested."}, "notes": ["The surface stress is rough: in our test on one face of a metal, it went from 0.8 to 1.9 N/m with the mesh and the thickness.", "The cut leaves half of one plane on each side, and a face that ends in a whole plane can have very different values.", "The cut breaks 25.8 In–In (3.29 to 3.61 Å) and 15.5 In–Bi (3.36 to 3.47 Å) bonds per nm², for the two new faces together.", "The slab's two sides differ, so its energy and stress are their means, and any pair of numbers is in the order of the terminations.", "The slab is bare and stoichiometric. A learned potential (PET-OMat) chose its cut and starting positions, from which r²SCAN relaxed it, with its middle held. A reconstruction may have been missed, and no other thickness was tried.", "The values leave out spin–orbit coupling."], "caution": "Some of these results are doubtful; see the notes after them.", "structure": {"cell": {"a": 5.799, "c": 17.171}, "sites": [["In", "6c", 0, 0, 0.1794], ["In", "9d", 0.3261, 0, 0], ["Bi", "3b", 0, 0, 0.5]], "relaxed_in": "r²SCAN", "starting_structure": "a calculated one, made by putting other elements into a structure from the Materials Project or the Crystallography Open Database and relaxing it with the learned potential PET-OMat", "slab": {"atoms": 36, "thickness_A": 17.2, "surface_cell": {"a": 5.8, "b": 10.04, "gamma": 90.0}}}, "values": {"mean_surface_energy_J_per_m2": 0.31, "work_function_eV": [4.13, 3.95], "mean_tensile_surface_stress_averaged_over_directions_N_per_m": 0.6, "outer_atoms_move_out_from_slab_middle_A": [{"In": -0.27}, {"In": -1.12}]}, "ground_state": {"method": "r²SCAN", "program": "dft", "energy_above_hull_meV_per_atom": 82, "magnetic_order": "none"}, "notes_on_the_results": {"notes": ["Relaxing forms new In–In bonds of 3.05 Å in place of severed ones.", "It moves In atoms by up to 3.5 Å, so the values are of a face that has rearranged, and may no longer end as it was cut.", "The atoms of so soft a crystal can stay where the learned potential left them, with forces under the limit, so the outer atoms' moves are unsure.", "Another cut of this face gives 0.29 J/m², as the mean of its two sides.", "The remaining notes are on the crystal's structure and ground state.", "Another structure of this formula, one from Alexandria in space group Cmmm, lies 10 meV per atom below the crystal."]}, "run_times": {"this_property": ["The learned potential PET-OMat, first guess at the structure, which DFT may not use (6 atoms): 13 s on 4 vCPUs (AMD EPYC).", "The learned potential PET-OMat, screening and relaxations of candidate slabs, 3 runs (at most 112 atoms): from 43 s (1 face) to 4.8 min (14 faces) on 16 vCPUs, summing to 6.3 min.", "r²SCAN relaxation in a fixed cell, 7 runs (cell with vacuum): from 82 s (18 atoms, 49 k-points, 4 steps) to 98 min (48 atoms, 24 k-points, 20 steps) on 16 vCPUs, summing to 3.0 h.", "r²SCAN single point, 11 runs: from 15 s (18 atoms, 100 k-points, cell with vacuum) to 7.6 min (36 atoms, 60 k-points, cell with vacuum) on 16 vCPUs, summing to 23 min.", "r²SCAN single point, 3 runs (6 atoms): from 43 s (1,200 k-points) to 2.6 min (1,260 k-points) on 4 vCPUs (AMD EPYC), summing to 4.8 min.", "r²SCAN relaxation in a fixed cell, unconverged (36 atoms, 28 k-points, cell with vacuum, 50 steps): 77 min on 16 vCPUs (AMD EPYC).", "Together these used 77 vCPU-hours.", "These runs were for 7 cuts of its faces together."]}}